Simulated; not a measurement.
{"material": "A free film of rutile (P4₂/mnm) TiO2 with (110) faces, 6 layers of cations thick, in a 2×1 cell, at its crystal's own lattice, bare, doped with 1 × (1 Zr for Ti) in the cell", "series": ["A free film of rutile (P4₂/mnm) TiO2 with (110) faces, 6 layers of cations thick, in a 2×1 cell, at its crystal's own lattice, bare, doped with 1 × (a dopant's neutral group) in the cell. What changes is the dopant.", "A free film of TiO2, 6 layers of cations thick, with 4 in each, at its crystal's own lattice, doped with 1 × (1 Zr for Ti) in the cell. What changes is the phase and its face."], "method": "Plane-wave PAW DFT in VASP 6.6.1, with static nuclei and a 600 eV cutoff, on a neutral periodic film of Ti23ZrO48 with 14 Å of vacuum and a dipole correction. It was cut from the crystal's r²SCAN+rVV10 structure (indexed on a cell of 4.584, 4.584 and 2.951 Å at 90.0°, 90.0° and 90.0°), with a face of 5.901 × 6.483 Å at 90.0°. Energies are on a 2×1 k-mesh that is shifted off Γ. Levels are on a 2×2 one with Γ, which can miss a band's edge, and so are HSE06's energies, as differences from r²SCAN+rVV10's. One-shot HSE06 is HSE06's energy and levels on r²SCAN+rVV10's orbitals, without self-consistency. There is no vibrational energy, substrate or electrode. The cell has 24 cation sites, 4 in each layer, so the dopants aren't dilute. At each depth the learned potential PET-MAD, with an electrostatic term of ours, searched their sites and surroundings, from the undoped film's r²SCAN+rVV10 structure. The dopants stay in the named layers of cations, or for an anion beside them, and anything that only balances their charge may lie about a layer further. The middle is only 2 layers under a face's, so it isn't the bulk. It is both central layers, which dopants may share, so the sign of the vacuum's step there can depend on which the search took. r²SCAN+rVV10 relaxed the lowest few, with every atom free and steps from PET-MAD, and the other functionals' values are single points on the lowest that keeps the phase, or failing that the lowest. For the solution energy the undoped film takes up 1 cation of monoclinic ZrO2 and gives off 1 cation of rutile TiO2. By our own mark, a doped film keeps its phase if the bonds of the half of its cations that lie furthest from the dopants are, as vectors, within 0.16 Å of the undoped film's on average.", "known_errors": ["r²SCAN+rVV10's segregation energies, against 4 estimated from annealed surfaces (Y in ZrO2 and Al2O3, Ca in MgO and Mg in Al2O3): 143% off on average (our mark is 50%), and 3 are too large in size; 4 of 4 have the right sign. This missed our marks. Their trends across dopants, and the solution energies, are unchecked.", "The crystals' ionisation energies in HSE06, one-shot or self-consistent, against 9 from photoemission on oxides and GaN: 7% off on average (our mark is 10%), and 3 are too large in size; the changes between them are 71% off (mark 50%), and 24 of 27 go the right way. This missed our marks.", "A search with twice the effort, from another seed, found a lower form, by over 0.05 eV a cell, in 3 of 35 of the dopants' depths that keep their phase. The largest gain was 1.05 eV a cell, or 70% of their mean solution energy.", "In PBEsol, Quantum ESPRESSO's energies for each area differ from VASP's by 1.1% on average, in 82 of our bare films.", "On average over the 83 of our bare TiO2 films that had both, one-shot HSE06 differs from self-consistent HSE06 by 1.2% in the energy for each area, -0.04 eV (-0.4%) in the ionisation energy and +0.40 eV (+10.1%) in the gap.", "All these functionals put the anatase, brookite and α-PbO₂-type crystals under rutile, but calorimetry has the first two 27 and 7 meV per cation over it (Ranade et al., 2002), so comparisons of TiO2's phases are biased against rutile.", "A dopant's own empty level may be further off. One-shot gaps are wider than self-consistent ones by 10% in TiO2, 32% in CeO2, and within 5% of them in our other compounds that had both.", "A doped film often has several nearly tied forms, and which is lowest can change the vacuum's step by 1 eV, or as much as its whole size."], "thickness_at_the_crystal's_density_nm": 1.94, "segregation_energy_eV_per_Zr": {"about": "The film's energy with the dopants there, over that with them in its middle.", "in the top layer": {"r²SCAN+rVV10": 0.062, "r²SCAN": 0.072, "PBEsol": 0.067, "LDA": 0.046, "one-shot HSE06": 0.1, "methods_agree_on_the_sign": "yes"}, "in the second layer": {"r²SCAN+rVV10": -0.048, "r²SCAN": -0.051, "PBEsol": -0.04, "LDA": -0.027, "one-shot HSE06": -0.045, "methods_agree_on_the_sign": "too close to tell"}}, "about_the_edges": "Against the vacuum beside each face. The film's own edges are its last filled and first empty levels, wherever in the film they lie.", "the_undoped_film's_own_edges_eV": {"r²SCAN+rVV10": {"top": {"ionisation_energy": 7.62, "electron_affinity": 5.25}, "bottom": {"ionisation_energy": 7.62, "electron_affinity": 5.26}, "gap": 2.36}, "one-shot HSE06": {"top": {"ionisation_energy": 8.31, "electron_affinity": 4.34}, "bottom": {"ionisation_energy": 8.31, "electron_affinity": 4.35}, "gap": 3.97}}, "about_the_sites": "Coordinations are Hoppe's effective ones, with their weighted bond lengths, and charges are Bader's.", "with_the_dopants": {"in the top layer": {"search": "PET-MAD relaxed 177 starts, of which 0 left the phase, and r²SCAN+rVV10 relaxed 2. Of PET-MAD's starts, 3 came from the forms that like dopants or hosts take. The others ended +0.02 eV from this one.", "r²SCAN+rVV10_change_in_the_bonds_far_from_them_A": 0.01, "that_change_in_each_layer_from_the_top_A": [0.08, 0.02, 0.0, 0.0, 0.01, 0.01], "solution_energy_eV_per_Zr": {"r²SCAN+rVV10": 0.766, "r²SCAN": 0.762, "PBEsol": 0.703, "LDA": 0.636, "one-shot HSE06": 0.702, "methods_agree_on_the_sign": "yes"}, "change_from_the_undoped_film_in_the_top's_vacuum_over_the_bottom's_eV": {"r²SCAN+rVV10": -0.33, "r²SCAN": -0.33, "PBEsol": -0.32, "LDA": -0.32}, "the_film's_own_edges_eV": {"r²SCAN+rVV10": {"top": {"ionisation_energy": 7.32, "electron_affinity": 5.01}, "bottom": {"ionisation_energy": 7.65, "electron_affinity": 5.33}, "gap": 2.31}, "one-shot HSE06": {"top": {"ionisation_energy": 8.01, "electron_affinity": 4.09}, "bottom": {"ionisation_energy": 8.34, "electron_affinity": 4.42}, "gap": 3.92}}, "r²SCAN+rVV10_sites": [{"what": "Zr", "depth_under_the_top_layer_A": 0.19, "coordination": 4.9, "bond_A": 2.015, "bader_charge_e": 2.62}]}, "in the second layer": {"search": "PET-MAD relaxed 176 starts, of which 0 left the phase, and r²SCAN+rVV10 relaxed 2. Of PET-MAD's starts, 2 came from the forms that like dopants or hosts take. The others ended +0.10 eV from this one.", "r²SCAN+rVV10_change_in_the_bonds_far_from_them_A": 0.01, "that_change_in_each_layer_from_the_top_A": [0.03, 0.08, 0.01, 0.01, 0.0, 0.0], "solution_energy_eV_per_Zr": {"r²SCAN+rVV10": 0.655, "r²SCAN": 0.639, "PBEsol": 0.596, "LDA": 0.562, "one-shot HSE06": 0.556, "methods_agree_on_the_sign": "yes"}, "change_from_the_undoped_film_in_the_top's_vacuum_over_the_bottom's_eV": {"r²SCAN+rVV10": 0.23, "r²SCAN": 0.23, "PBEsol": 0.22, "LDA": 0.22}, "the_film's_own_edges_eV": {"r²SCAN+rVV10": {"top": {"ionisation_energy": 7.85, "electron_affinity": 5.48}, "bottom": {"ionisation_energy": 7.63, "electron_affinity": 5.26}, "gap": 2.36}, "one-shot HSE06": {"top": {"ionisation_energy": 8.54, "electron_affinity": 4.57}, "bottom": {"ionisation_energy": 8.32, "electron_affinity": 4.35}, "gap": 3.97}}, "r²SCAN+rVV10_sites": [{"what": "Zr", "depth_under_the_top_layer_A": 3.16, "coordination": 5.8, "bond_A": 2.059, "bader_charge_e": 2.66}]}, "in the middle": {"search": "PET-MAD relaxed 176 starts, of which 0 left the phase, and r²SCAN+rVV10 relaxed 2. Of PET-MAD's starts, 2 came from the forms that like dopants or hosts take. The others ended +0.02 eV from this one.", "r²SCAN+rVV10_change_in_the_bonds_far_from_them_A": 0.01, "that_change_in_each_layer_from_the_top_A": [0.01, 0.02, 0.08, 0.02, 0.01, 0.0], "solution_energy_eV_per_Zr": {"r²SCAN+rVV10": 0.704, "r²SCAN": 0.69, "PBEsol": 0.635, "LDA": 0.589, "one-shot HSE06": 0.601, "methods_agree_on_the_sign": "yes"}, "change_from_the_undoped_film_in_the_top's_vacuum_over_the_bottom's_eV": {"r²SCAN+rVV10": -0.21, "r²SCAN": -0.22, "PBEsol": -0.21, "LDA": -0.21}, "the_film's_own_edges_eV": {"r²SCAN+rVV10": {"top": {"ionisation_energy": 7.51, "electron_affinity": 5.23}, "bottom": {"ionisation_energy": 7.72, "electron_affinity": 5.45}, "gap": 2.28}, "one-shot HSE06": {"top": {"ionisation_energy": 8.2, "electron_affinity": 4.33}, "bottom": {"ionisation_energy": 8.42, "electron_affinity": 4.54}, "gap": 3.88}}, "r²SCAN+rVV10_sites": [{"what": "Zr", "depth_under_the_top_layer_A": 6.74, "coordination": 5.9, "bond_A": 2.055, "bader_charge_e": 2.67}]}}, "r²SCAN+rVV10_structure_with_the_dopants_in_the_second_layer": {"cell_A": [[5.901, 0.0, 0.0], [0.0, 6.483, 0.0], [0.0, 0.0, 33.1]], "fractional_positions": {"O": "0.9997 0.0006 0.7891; 0.4997 0.0006 0.7873; 0.2492 0.3126 0.7508; 0.7502 0.3126 0.7508; 0.7501 0.6888 0.7508; 0.2492 0.6888 0.7508; 0.9996 0.0008 0.7127; 0.4997 0.0008 0.7100; 0.4997 0.5003 0.6859; 0.9996 0.5003 0.6852; 0.2653 0.7965 0.6477; 0.7341 0.7965 0.6477; 0.7341 0.2042 0.6476; 0.2652 0.2042 0.6476; 0.9996 0.5004 0.6079; 0.4995 0.5005 0.6071; 0.9994 0.0000 0.5855; 0.4994 0.0000 0.5853; 0.7497 0.3050 0.5470; 0.2490 0.3051 0.5470; 0.7497 0.6951 0.5469; 0.2489 0.6951 0.5469; 0.4993 0.0001 0.5086; 0.9993 0.0002 0.5086; 0.4992 0.4998 0.4863; 0.9992 0.4998 0.4862; 0.2494 0.8047 0.4480; 0.7489 0.8047 0.4480; 0.2494 0.1950 0.4480; 0.7488 0.1950 0.4479; 0.9991 0.4999 0.4091; 0.4991 0.4999 0.4091; 0.4989 0.9996 0.3880; 0.9989 0.9996 0.3879; 0.2489 0.3017 0.3485; 0.7488 0.3017 0.3485; 0.2488 0.6976 0.3485; 0.7487 0.6976 0.3485; 0.4987 0.9997 0.3108; 0.9987 0.9997 0.3108; 0.9987 0.4994 0.2880; 0.4987 0.4994 0.2880; 0.2486 0.8109 0.2464; 0.7487 0.8109 0.2464; 0.7487 0.1878 0.2463; 0.2486 0.1878 0.2463; 0.4986 0.4994 0.2109; 0.9986 0.4994 0.2109", "Ti": "0.7537 0.0008 0.7561; 0.2458 0.0008 0.7561; 0.4997 0.5007 0.7400; 0.9997 0.5007 0.7398; 0.4997 0.0004 0.6562; 0.7469 0.5003 0.6424; 0.2522 0.5004 0.6424; 0.7466 0.0001 0.5503; 0.2523 0.0001 0.5502; 0.4992 0.5001 0.5424; 0.9992 0.5000 0.5422; 0.9995 0.9998 0.4530; 0.4995 0.9998 0.4523; 0.2495 0.4998 0.4444; 0.7493 0.4998 0.4444; 0.2486 0.9999 0.3534; 0.7492 0.9999 0.3534; 0.9989 0.4998 0.3429; 0.4989 0.4998 0.3429; 0.4987 0.9994 0.2567; 0.9987 0.9994 0.2567; 0.2486 0.4993 0.2429; 0.7486 0.4993 0.2429", "Zr": "0.9998 0.0003 0.6525"}}, "run_times": ["a crystal's r²SCAN+rVV10 relaxation in VASP, with steps from PET-MAD (6 atoms): 218 s on 8 vCPUs (AMD EPYC).", "a search of the faces with the learned potential PET-MAD, 4 runs (36 to 72 atoms): 146 to 462 s each on 16 vCPUs (AMD EPYC).", "a film's r²SCAN+rVV10 relaxation in VASP, with steps from PET-MAD, 8 runs (36 to 72 atoms): 1,017 to 2,106 s each on 16 vCPUs (AMD EPYC, Intel Xeon).", "a search of the dopants' sites with the learned potential PET-MAD, 6 runs (72 atoms): 89 to 172 s each on 32 vCPUs (AMD EPYC, Intel Xeon).", "a search of the dopants' sites with the learned potential PET-MAD, 3 runs (72 atoms): 61 to 66 s each on 8 vCPUs (AMD EPYC).", "a film's single points in VASP, in r²SCAN+rVV10, r²SCAN, PBEsol and the LDA, with Bader's charges by critic2, 4 runs (72 atoms): 2,053 to 3,639 s each on 16 vCPUs (AMD EPYC, Intel Xeon).", "a film's one-shot HSE06 single point in VASP, after one in r²SCAN+rVV10, 4 runs (72 atoms): 1,957 to 4,404 s each on 16 vCPUs (AMD EPYC, Intel Xeon).", "a crystal's single points in VASP, in r²SCAN+rVV10, r²SCAN, PBEsol and the LDA, with Bader's charges by critic2, 2 runs (6 to 12 atoms): 165 to 170 s each on 8 vCPUs (AMD EPYC).", "a crystal's one-shot HSE06 single point in VASP, after one in r²SCAN+rVV10, 3 runs (6 to 12 atoms): 175 to 351 s each on 8 vCPUs (AMD EPYC).", "a crystal's r²SCAN+rVV10 relaxation in VASP, with steps from PET-MAD (12 atoms): 274 s on 16 vCPUs (AMD EPYC).", "a crystal's single points in VASP, in r²SCAN+rVV10, r²SCAN, PBEsol and the LDA, with Bader's charges by critic2 (12 atoms): 179 s on 16 vCPUs (AMD EPYC)."]}